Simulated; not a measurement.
{"formula": "CuGaZrSe3", "space_group": "Cmcm", "property": "dielectric response", "method": {"name": "r²SCAN perturbation theory, at 0 K", "program": "dft", "known_error": "In our tests against measurements, in r²SCAN, electronic permittivities over 5, in transition metals' compounds, were typically 16% too high (12 crystals)."}, "notes": ["In our tests on crystals that have gaps under 1.5 eV and no Pb or Bi, the electronic permittivity was up to 40% off.", "Our six compounds of Cu had electronic permittivities 15 to 38% too high.", "The indices and the reflectance, at normal incidence, hold well below the gap and above the vibrations, and the polarisability is by Clausius and Mossotti's relation. A single permittivity is a mean over directions, and the single index and the reflectance follow from the mean electronic permittivity. The principal indices are listed lowest first, and the birefringence is their spread.", "Tensors have x along a and y in the plane of a and b, and a Born tensor is that of the atom at its site's listed position, with a row for each direction of the field. An element's sites are numbered in the structure's order.", "The listed frequencies are harmonic, at Γ and transverse, with each degenerate set given once, and a negative one is imaginary. Stability away from Γ wasn't calculated.", "The remaining notes are on the crystal's structure and ground state.", "r²SCAN puts Cu's and Ag's filled d levels too high, so such a compound's gap is typically 0.6 to 1.1 eV too narrow, and can close."], "caution": "Some of these results are doubtful; see the notes after them.", "structure": {"cell": {"a": 3.827, "b": 13.729, "c": 10.093}, "sites": [["Cu", "4c", 0, 0.4672, 0.25], ["Ga", "4c", 0, 0.7546, 0.25], ["Zr", "4a", 0, 0, 0], ["Se", "4c", 0, 0.0774, 0.25], ["Se", "8f", 0, 0.3658, 0.0568]], "relaxed_in": "r²SCAN", "starting_structure": "a calculated one from the Alexandria database"}, "values": {"static_permittivity": null, "electronic_permittivity": 13.7, "ionic_permittivity": null, "refractive_index": 3.71, "principal_refractive_indices": [3.357, 3.83, 3.91], "birefringence": 0.553, "reflectance_below_the_gap": 0.331, "electronic_polarisability_Å3_per_formula_unit": 25.6, "static_permittivity_tensor": null, "electronic_permittivity_tensor": [[15.3, 0, 0], [0, 11.3, 0], [0, 0, 14.7]], "born_charges_e": [{"site": "Cu", "mean": 0.03, "tensor": [[0.2, 0, 0], [0, 0.39, 0], [0, 0, -0.51]]}, {"site": "Ga", "mean": 2.81, "tensor": [[2.69, 0, 0], [0, 3.57, 0], [0, 0, 2.19]]}, {"site": "Zr", "mean": 6.2, "tensor": [[7.52, 0, 0], [0, 3.14, 0.78], [0, -0.06, 7.95]]}, {"site": "Se1", "mean": -2.95, "tensor": [[-1.64, 0, 0], [0, -2.13, 0], [0, 0, -5.09]]}, {"site": "Se2", "mean": -3.05, "tensor": [[-4.39, 0, 0], [0, -2.48, 0.33], [0, 1.09, -2.27]]}], "infrared_active_frequencies_cm-1": [-32, -14, 47, 58, 67, 73, 91, 102, 145, 154, 171, 173, 190, 208, 223, 232], "permittivity_that_each_adds": null, "other_optical_frequencies_cm-1": [-27, 46, 49, 54, 67, 69, 89, 98, 131, 134, 147, 160, 171, 181, 190, 202, 212], "highest_polar_longitudinal_frequency_cm-1": 248}, "ground_state": {"method": "r²SCAN", "program": "dft", "energy_above_hull_meV_per_atom": 135, "magnetic_order": "none"}, "notes_on_the_results": {"notes": ["The least direct gap is only 0.60 eV in r²SCAN, whose gaps are usually too narrow, so the electronic permittivity and the figures that grow with it may be too large. In our tests r²SCAN's ε∞ was 7% above measurement in GaAs, but 29% in Cu₂O, whose band edge has d states.", "The static permittivity is too unsure to count as a result. A vibration at Γ is imaginary, at 32i cm⁻¹, so in r²SCAN the crystal would distort, unless zero-point motion or heat holds it. The ions' response holds only at a minimum. Moving the atoms along the vibration at 32i cm⁻¹ would lower the space group to Ama2. From the electrons and the real vibrations alone, the static permittivity would be 54.1 along a, 62.3 along b and 71.9 along c, with a mean of 62.8. That leaves out a polar vibration that came out imaginary or at zero, so a real crystal's value may be far higher for a field along that vibration's dipole.", "The lowest optical vibration's kinetic energy is 81% Ga and 14% Se, and the highest one's 49% Zr, 34% Se and 14% Cu.", "By site, the lowest vibration's kinetic energy is 81% Ga and 13% Se2.", "The structure's symmetry forbids piezoelectricity."]}, "run_times": {"this_property": ["r²SCAN DFPT Γ-point phonons, permittivity and Born charges with their ground state (12 atoms, 160 k-points, 640-point k-mesh for the density and further k-points of its own for the field's response): 98 s on 16 vCPUs (AMD EPYC).", "r²SCAN DFPT Γ-point phonons with their ground state (12 atoms, 648 k-points): 1.9 min on 16 vCPUs (AMD EPYC).", "Together these used 56 vCPU-minutes."]}}